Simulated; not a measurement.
{"formula": "FrH2I", "space_group": "Pmmn", "property": "spin–orbit splittings at the band edges", "method": {"name": "r²SCAN with spin–orbit coupling", "program": "dft", "known_error": "In our tests on 11 semiconductors with no atom heavier than tellurium, r²SCAN's split-off energies were typically 5% under the measured ones (in Carrier and Wei, arXiv:cond-mat/0403409), while its gaps are usually too narrow, and its spin splittings have had only one test against measurement (Sakano et al., arXiv:1205.3005)."}, "notes": ["The bands, and so the gap, were made self-consistent with spin–orbit coupling, with no atom moved.", "The crystal has an inversion, which with time reversal keeps every level twofold, so no band's spins are split.", "Coordinates of k are in the reciprocal axes of the conventional cell.", "The remaining notes are on the crystal's structure and ground state.", "Nearly all the compounds of Fr from which the hull is built are copies of like elements' compounds, so a missing competing phase is likelier than usual.", "The gap in r²SCAN+rVV10 is typically 20 to 30% too narrow, by our tests.", "With spin–orbit coupling a gap in r²SCAN+rVV10 is usually too narrow, so it needn't be nearer the real one than the gap without."], "structure": {"origin_choice": 2, "cell": {"a": 5.546, "b": 5.676, "c": 8.034}, "sites": [["Fr", "2a", 0.25, 0.25, 0.2491], ["H", "4e", 0.25, 0.6842, 0.5295], ["I", "2a", 0.25, 0.25, 0.7684]], "relaxed_in": "r²SCAN+rVV10", "starting_structure": "a guess, made by putting other elements into another crystal's structure, with its cell estimated from like compounds, by learned potentials and a fit to DFT's volumes"}, "values": {"r²SCAN_gap_without_the_coupling_eV": 4.83, "r²SCAN_gap_with_the_coupling_eV": 4.61, "valence_top_at": "Γ", "conduction_bottom_at": "near k = (0, 0.07, 0)", "valence_spin_splitting_meV": 0, "valence_spin_splitting_coefficient_α_eV_Å": 0, "conduction_spin_splitting_meV": 0, "conduction_spin_splitting_coefficient_α_eV_Å": 0}, "ground_state": {"method": "r²SCAN+rVV10", "program": "dft", "energy_above_hull_meV_per_atom": 31, "magnetic_order": "none"}, "notes_on_the_results": {"notes": ["Without the coupling, neither edge is a threefold level that lies clear of the other bands, so no split-off energy is given."]}, "run_times": {"this_property": ["r²SCAN single point, 2 runs (8 atoms): 4 s (36 k-points) and 15 s (150 k-points) on 4 vCPUs.", "r²SCAN single point with band energies, 4 runs (8 atoms, 36 k-points): from 13 s (bands at 7 k-points) to 38 s (bands at 70 k-points) on 4 vCPUs (Intel Xeon), summing to 83 s.", "r²SCAN+SOC single point with band energies (8 atoms, 36 k-points, with a search for the band edges over many further k-points): 3.6 min on 16 vCPUs (Intel Xeon).", "Together these used 65 vCPU-minutes."]}}